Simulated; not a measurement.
{"formula": "Sc2Se3", "space_group": "Fddd", "property": "infrared spectrum", "method": {"name": "r²SCAN, from the harmonic vibrations at Γ and the Born charges", "program": "dft", "known_error": "In our tests of r²SCAN on 200 measured infrared and Raman lines of 41 crystals, half of the frequencies were within 1.6% and nine in ten within 7%, soft ones worst, but no intensity was compared with a measurement."}, "notes": ["By symmetry, the optical modes are 6Ag + 7B1g + 9B2g + 8B3g, seen in Raman spectra alone; 6B1u + 8B2u + 7B3u, seen in infrared spectra alone; and 6Au, seen in neither.", "The lines are at their harmonic, transverse frequencies. Stability away from Γ wasn't calculated. Only some are described one by one, mostly the strongest. Intensities are areas, averaged over directions and for a mole of the formula as it's written. A relative one has the largest as 100, and is null where symmetry forbids the line. Brackets give the direction of the field that is absorbed. Only the main shares of the kinetic energy are given. A line with no motion named may still stretch bonds."], "caution": "Some of these results are doubtful; see the notes after them.", "structure": {"origin_choice": 2, "cell": {"a": 7.724, "b": 10.882, "c": 23.079}, "sites": [["Sc", "16g", 0.125, 0.125, 0.042], ["Sc", "16g", 0.125, 0.125, 0.3762], ["Se", "16e", 0.3703, 0.125, 0.125], ["Se", "32h", 0.1199, 0.3722, 0.2066]], "relaxed_in": "r²SCAN", "starting_structure": "a calculated one from the Materials Project"}, "values": {"infrared_active_lines": 21, "strongest_line_cm-1": 187, "its_intensity_km_per_mol": 813, "total_intensity_km_per_mol": 3069, "highest_polar_longitudinal_frequency_cm-1": 306, "lines": [{"frequency_cm-1": 60, "symmetry": "B2g", "relative_intensity": null, "raman_active": true, "kinetic_energy": "Se 66%, Sc 34%"}, {"frequency_cm-1": 127, "symmetry": "B2u (∥ b)", "relative_intensity": 11, "raman_active": false, "kinetic_energy": "Se 64%, Sc 36%"}, {"frequency_cm-1": 165, "symmetry": "B3u (∥ a)", "relative_intensity": 19, "raman_active": false, "kinetic_energy": "Sc 80%, Se 20%", "motion": "stretches Sc–Se"}, {"frequency_cm-1": 180, "symmetry": "B3u (∥ a)", "relative_intensity": 94, "raman_active": false, "kinetic_energy": "Sc 75%, Se 25%", "motion": "stretches Sc–Se"}, {"frequency_cm-1": 181, "symmetry": "B1u (∥ c)", "relative_intensity": 71, "raman_active": false, "kinetic_energy": "Sc 51%, Se 49%", "motion": "stretches Sc–Se"}, {"frequency_cm-1": 187, "symmetry": "B2u (∥ b)", "relative_intensity": 100, "raman_active": false, "kinetic_energy": "Sc 54%, Se 46%", "motion": "stretches Sc–Se"}, {"frequency_cm-1": 203, "symmetry": "B1u (∥ c)", "relative_intensity": 46, "raman_active": false, "kinetic_energy": "Se 79%, Sc 21%", "motion": "stretches Sc–Se"}, {"frequency_cm-1": 259, "symmetry": "B1u (∥ c)", "relative_intensity": 7, "raman_active": false, "kinetic_energy": "Sc 88%", "motion": "stretches Sc–Se"}, {"frequency_cm-1": 275, "symmetry": "B3u (∥ a)", "relative_intensity": 8, "raman_active": false, "kinetic_energy": "Sc 88%", "motion": "stretches Sc–Se"}, {"frequency_cm-1": 298, "symmetry": "B2g", "relative_intensity": null, "raman_active": true, "kinetic_energy": "Sc 92%", "motion": "stretches Sc–Se"}], "all_absorbing_lines_cm-1": [83, 89, 109, 112, 127, 132, 139, 147, 150, 165, 165, 180, 181, 187, 197, 203, 203, 229, 259, 275, 292], "their_relative_intensities": [0, 0, 3, 0, 11, 3, 1, 1, 0, 19, 0, 94, 71, 100, 1, 5, 46, 2, 7, 8, 4]}, "ground_state": {"method": "r²SCAN", "program": "dft", "energy_above_hull_meV_per_atom": 0, "magnetic_order": "none"}, "notes_on_the_results": {"notes": ["The second strongest line, at 180 cm⁻¹, is 94% as strong as the strongest, so a small error could make them change places.", "The Born charges, as means over directions and each element's atoms, are 3.95 for Sc and −2.63 for Se.", "The remaining notes are on the crystal's structure and ground state.", "At its size, the gap in r²SCAN is typically 20 to 40% too narrow, by our tests, and can be under half the real one."]}, "run_times": {"this_property": ["r²SCAN DFPT Γ-point phonons, permittivity and Born charges with their ground state (20 atoms, 48 k-points, 96-point k-mesh for the field's response in a reduced basis): 17 min on 16 vCPUs (AMD EPYC)."]}}